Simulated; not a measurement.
{"formula": "RhPd4Au", "space_group": "C2/m", "property": "orbital make-up of the electronic states", "method": {"name": "r²SCAN, with Löwdin's projections of the states", "program": "our DFT code", "known_error": "In our tests on 61 crystals, our DFT code and VASP agreed within 0.05 eV on a centre and 1 point on a share nine times in ten, but another choice of orbitals often changes a share by 10 to 60% of itself, and typically moves a centre by 0.1 eV, or by 0.3 for an early metal's d and 0.7 for a metal's p."}, "notes": ["Our DFT code projects the states on free atoms' orbitals, made orthogonal by Löwdin's method, and our own script averages over energy, so counts and shares are approximate.", "A shell's centre is the mean energy of the middle 80% of its filled states, over all its element's atoms, and its marks are the means around their 10% and 90% points. Its count includes its share of the bonds, so a formally empty shell has one too.", "Energies are from the Fermi level, and states are counted down to −12 eV. A shell may have gaps between its marks, so its centre is a mean and needn't be a level. Weight in a distant band can pull a mark far out, and the centre too.", "Densities of states are of both spins, and are converged to about 5%, except beside narrow peaks and in dips. Those at the Fermi level are averaged over about 0.1 eV, so beside a steep edge they take in its tail.", "The rest of the states lies in shells that aren't named, such as most elements' outer s, or in no orbital, as between the atoms. Most metals' empty p shells aren't projected on, so their neighbours' counts and shares take in part of that weight.", "These states are calculated without spin–orbit coupling, which would split Au 5d.", "The remaining notes are on the crystal's structure and ground state.", "The magnetic orders were compared without spin–orbit coupling, which is strong on Rh, and can change which is lowest.", "r²SCAN can give a metal moments that are too large, or that the real one lacks, and can choose the wrong order."], "structure": {"cell": {"a": 9.649, "b": 5.565, "c": 6.81, "beta": 90.16}, "sites": [["Rh", "4i", 0.0806, 0, 0.6628], ["Pd", "4g", 0, 0.2442, 0], ["Pd", "4i", 0.2484, 0, 0.9937], ["Pd", "8j", 0.167, 0.248, 0.3336], ["Au", "4i", 0.416, 0, 0.329]], "relaxed_in": "r²SCAN", "starting_structure": "a calculated one from the Alexandria database"}, "values": {"filled_shells": {"Rh 4d": {"electrons_per_atom": 8.2, "centre_eV": -2.36, "lower_mark_eV": -4.9, "upper_mark_eV": -0.4}, "Pd 4d": {"electrons_per_atom": 9.3, "centre_eV": -2.57, "lower_mark_eV": -4.8, "upper_mark_eV": -0.6}, "Au 5d": {"electrons_per_atom": 9.7, "centre_eV": -4.3, "lower_mark_eV": -5.7, "upper_mark_eV": -1.5}}, "states_at_the_fermi_level_per_eV_per_atom": 0.97, "mean_states_per_eV_per_atom_in_ranges_from_the_fermi_level": {"−1.5 to 0 eV": 1.63, "−0.3 to 0 eV": 1.22, "0 to 0.3 eV": 0.89, "0 to 1.5 eV": 0.51}, "shares_at_the_fermi_level_percent": {"Pd 4d": 59, "Rh 4d": 26, "Au 5d": 5, "the rest": 9}, "states_at_the_fermi_level_per_eV_per_atom_of_its_element": {"Rh 4d": 1.53, "Pd 4d": 0.85, "Au 5d": 0.3}}, "ground_state": {"method": "r²SCAN", "program": "our DFT code", "energy_above_hull_meV_per_atom": 68, "magnetic_order": "ferromagnetic"}, "notes_on_the_results": {"notes": ["Within 1.5 eV of the Fermi level the density of states, per eV and atom and averaged over about 0.1 eV, is highest (1.95) at −0.50 eV. Within 1.5 eV of the Fermi level it is lowest (0.25) at the upper end of that range."]}, "run_times": {"this_property": ["Our DFT code, r²SCAN single point with density of states (12 atoms, 320 k-points, 1,960-point k-mesh for the density of states, spin-polarised): 88 s on 16 vCPUs (AMD EPYC)."]}}